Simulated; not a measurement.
{"material": "amorphous Sr₀.₆Si₀.₄O₁.₄ on Si", "family": "amorphous insulators on silicon, germanium and other cubic channels", "design": {"channel": "Si", "host": "Sr", "guest": "Si", "share": 0.4, "nitrogen": 0}, "what": "one cell of amorphous Sr₀.₆Si₀.₄O₁.₄", "formula": "Sr27O63Si18", "method": "Quenched from the melt with the learned potential PET-MAD, which also gave the vibrations, and relaxed with its cell in r²SCAN (our DFT code). The gap with vibrations is from one snapshot, so its difference from the gap at rest is noisy. A gap is at Γ. It passes over one filled level for every 20 anions, and up to as many empty ones that are spread over fewer than ten atoms. The optical permittivity is from r²SCAN in VASP.", "check_against_measurements": {"summary": "This method failed its check, against internal photoemission from one group on 12 channels and photoemission from seven groups on silicon. Between channels, a change in the insulator's conduction edge over the channel's valence edge was 0.68 eV off (root mean square), where 0.5 was allowed and predicting no change gives 0.70. A change of insulator was 0.69 eV off for electrons, against 0.64, and 0.87 for holes, against 0.92. Without silica, both were about twice as far off as predicting no change. Against internal photoemission, the conduction edges of insulators other than silica lay 0.5 eV too low on silicon, on average, and 0.5 eV too high on germanium. Barriers for holes were 0.7 eV too high on average, and Al₂O₃'s and HfO₂'s on silicon 0.9 to 2.3 eV too high. Nine of the alloy channels weren't compared, SiGe among them. The channel's gap, which the barrier for electrons subtracts, is unchecked, as are the density, the permittivity and the bonds.", "properties": {}}, "caveats": ["By our own rule, a cell is partly crystallised if its cations' strongest Bragg peak is over half a perfect crystal's. Glassy ones have 0.15 to 0.4 of it, and some lie between.", "The hybrid's gaps of these glasses can miss those of real films by about 2 eV either way. Silica's is 9.9 eV against a measured 8.9 (Afanas'ev and Stesmans, 2000)."], "quench_ps": 13.8, "partly_crystallised": false, "density_g_cm3": 3.669, "optical_permittivity_zz": 2.67, "gap_ev": {"r2scan": 3.826, "hse06": 4.836, "dielectric_dependent_pbe0": 6.678, "dielectric_dependent_pbe0_with_vibrations": 6.264}, "cations": {"Si": {"anions_around": 4.0, "median_bond_angstrom": 1.636}, "Sr": {"anions_around": 6.37, "median_bond_angstrom": 2.572}}, "largest_force_left_ev_angstrom": 0.048, "structure_from_learned_potential": {"lattice_angstrom": [[12.142, 0.0, 0.0], [0.0, 12.142, 0.0], [0.0, 0.0, 12.142]], "sites_fractional": [["Si", 0.7148, 0.5185, 0.3138], ["O", 0.3635, 0.6665, 0.9975], ["O", 0.0818, 0.0975, 0.3577], ["Si", 0.626, 0.6226, 0.5096], ["Sr", 0.2634, 0.7105, 0.1678], ["O", 0.7249, 0.9779, 0.1378], ["O", 0.8291, 0.5271, 0.8434], ["Sr", 0.3974, 0.0551, 0.5679], ["O", 0.401, 0.3885, 0.0803], ["O", 0.1149, 0.8344, 0.5568], ["O", 0.3062, 0.8901, 0.4802], ["O", 0.9777, 0.4071, 0.5004], ["O", 0.9399, 0.0479, 0.7454], ["O", 0.5224, 0.5986, 0.5854], ["Sr", 0.2256, 0.9772, 0.2964], ["Si", 0.6247, 0.958, 0.7038], ["Sr", 0.5457, 0.304, 0.9715], ["O", 0.514, 0.7773, 0.879], ["Si", 0.4052, 0.6984, 0.8773], ["Sr", 0.1311, 0.6893, 0.8615], ["O", 0.6081, 0.8301, 0.2347], ["Si", 0.1462, 0.2016, 0.4121], ["Sr", 0.9543, 0.3944, 0.9455], ["Sr", 0.5493, 0.0677, 0.2007], ["O", 0.741, 0.774, 0.0649], ["O", 0.4898, 0.1337, 0.3788], ["O", 0.4404, 0.679, 0.2612], ["Sr", 0.0943, 0.0882, 0.8436], ["O", 0.9603, 0.5612, 0.0942], ["O", 0.1172, 0.553, 0.2484], ["O", 0.9967, 0.6567, 0.4926], ["O", 0.4381, 0.2629, 0.5387], ["Si", 0.1451, 0.3878, 0.7402], ["Si", 0.7385, 0.3018, 0.1831], ["O", 0.644, 0.6122, 0.2408], ["Sr", 0.879, 0.5395, 0.6307], ["O", 0.8284, 0.8295, 0.2665], ["O", 0.6385, 0.4775, 0.9263], ["O", 0.1671, 0.5952, 0.039], ["Sr", 0.6313, 0.6502, 0.7673], ["Si", 0.0054, 0.7559, 0.5809], ["O", 0.9075, 0.8467, 0.5776], ["Si", 0.2119, 0.7937, 0.4675], ["Sr", 0.7695, 0.5751, 0.0568], ["Sr", 0.4736, 0.4723, 0.2311], ["Sr", 0.972, 0.033, 0.5385], ["O", 0.0893, 0.2157, 0.536], ["Si", 0.4054, 0.2338, 0.4137], ["O", 0.702, 0.8602, 0.758], ["O", 0.2553, 0.674, 0.5046], ["Sr", 0.3944, 0.7412, 0.6206], ["Sr", 0.9799, 0.701, 0.2915], ["Si", 0.7275, 0.4353, 0.8333], ["O", 0.3861, 0.3317, 0.3284], ["Sr", 0.6356, 0.9128, 0.9573], ["O", 0.3091, 0.1085, 0.7556], ["O", 0.8736, 0.2274, 0.5763], ["O", 0.3258, 0.0939, 0.166], ["O", 0.5047, 0.9108, 0.6606], ["O", 0.4291, 0.5892, 0.8009], ["O", 0.3137, 0.1797, 0.9638], ["O", 0.31, 0.7683, 0.8069], ["O", 0.6542, 0.5139, 0.4333], ["O", 0.0686, 0.8793, 0.9185], ["O", 0.247, 0.9792, 0.9862], ["O", 0.7294, 0.6663, 0.5773], ["O", 0.0212, 0.3376, 0.7018], ["O", 0.8411, 0.543, 0.3095], ["O", 0.7739, 0.3131, 0.8622], ["O", 0.8233, 0.3656, 0.1042], ["Sr", 0.4548, 0.4218, 0.6603], ["O", 0.1188, 0.4806, 0.8309], ["Sr", 0.8998, 0.8636, 0.7853], ["Sr", 0.9613, 0.384, 0.2756], ["Sr", 0.2555, 0.2885, 0.171], ["O", 0.8088, 0.2357, 0.2764], ["O", 0.6039, 0.0444, 0.8056], ["Sr", 0.1587, 0.5044, 0.4616], ["Sr", 0.7785, 0.1586, 0.7427], ["O", 0.4608, 0.0214, 0.015], ["O", 0.0029, 0.7049, 0.7054], ["O", 0.1628, 0.7937, 0.3441], ["O", 0.5929, 0.7222, 0.4192], ["O", 0.6724, 0.4054, 0.2531], ["O", 0.1926, 0.28, 0.8169], ["O", 0.1386, 0.3132, 0.3438], ["Si", 0.7355, 0.8492, 0.1747], ["Si", 0.115, 0.9397, 0.0296], ["O", 0.1366, 0.8682, 0.138], ["O", 0.2784, 0.1636, 0.4238], ["Sr", 0.7151, 0.1755, 0.453], ["O", 0.4098, 0.3077, 0.8191], ["Si", 0.5626, 0.7147, 0.2867], ["O", 0.0981, 0.393, 0.0968], ["Si", 0.0871, 0.5262, 0.1183], ["Si", 0.3375, 0.0666, 0.0379], ["Sr", 0.9014, 0.0516, 0.2308], ["Si", 0.3147, 0.2184, 0.8303], ["O", 0.0502, 0.0549, 0.0484], ["O", 0.6824, 0.0246, 0.6019], ["O", 0.6745, 0.4461, 0.7107], ["O", 0.8259, 0.0313, 0.4072], ["Si", 0.9858, 0.2983, 0.5745], ["Sr", 0.3059, 0.4786, 0.9405], ["O", 0.2252, 0.4212, 0.6422], ["Sr", 0.7467, 0.8655, 0.4692], ["Sr", 0.3978, 0.9449, 0.834], ["O", 0.6389, 0.231, 0.1325]]}, "structure_after_r2scan": {"lattice_angstrom": [[11.975, -0.215, -0.005], [-0.215, 12.158, -0.04], [-0.005, -0.04, 12.062]], "sites_fractional": [["Si", 0.737, 0.5141, 0.3248], ["O", 0.3125, 0.6674, 0.9775], ["O", 0.0853, 0.1398, 0.3502], ["Si", 0.623, 0.6329, 0.5067], ["Sr", 0.2791, 0.6764, 0.1861], ["O", 0.7185, 0.9766, 0.1332], ["O", 0.8271, 0.525, 0.8543], ["Sr", 0.4117, 0.0571, 0.5559], ["O", 0.412, 0.3456, 0.0512], ["O", 0.1443, 0.7982, 0.5886], ["O", 0.2924, 0.9106, 0.4677], ["O", 0.9619, 0.4052, 0.5008], ["O", 0.9105, 0.0549, 0.8239], ["O", 0.5046, 0.6081, 0.5625], ["Sr", 0.212, 0.0041, 0.2849], ["Si", 0.6099, 0.954, 0.697], ["Sr", 0.5489, 0.2643, 0.9426], ["O", 0.4875, 0.7889, 0.8927], ["Si", 0.3786, 0.7076, 0.8684], ["Sr", 0.1175, 0.6729, 0.8871], ["O", 0.6149, 0.801, 0.201], ["Si", 0.1606, 0.2306, 0.4191], ["Sr", 0.9506, 0.3879, 0.9387], ["Sr", 0.5501, 0.0864, 0.1926], ["O", 0.7583, 0.7859, 0.0323], ["O", 0.4982, 0.133, 0.3762], ["O", 0.4616, 0.6384, 0.2476], ["Sr", 0.0778, 0.0869, 0.9027], ["O", 0.0161, 0.5658, 0.0433], ["O", 0.0895, 0.5457, 0.2517], ["O", 0.9805, 0.6681, 0.5094], ["O", 0.464, 0.2745, 0.5293], ["Si", 0.1439, 0.3912, 0.7404], ["Si", 0.7447, 0.3047, 0.1831], ["O", 0.6695, 0.5938, 0.2363], ["Sr", 0.8586, 0.5425, 0.634], ["O", 0.8369, 0.8267, 0.2428], ["O", 0.6301, 0.4832, 0.9452], ["O", 0.2319, 0.5012, 0.1013], ["Sr", 0.6145, 0.668, 0.7754], ["Si", 0.0108, 0.7564, 0.6075], ["O", 0.9347, 0.8651, 0.6087], ["Si", 0.1837, 0.8268, 0.4583], ["Sr", 0.8003, 0.5851, 0.0552], ["Sr", 0.5173, 0.4391, 0.1798], ["Sr", 0.9982, 0.0373, 0.5226], ["O", 0.0973, 0.234, 0.5427], ["Si", 0.424, 0.2416, 0.4061], ["O", 0.6923, 0.8681, 0.7582], ["O", 0.2174, 0.7102, 0.4035], ["Sr", 0.361, 0.7396, 0.6042], ["Sr", 0.9941, 0.7157, 0.2988], ["Si", 0.7118, 0.4456, 0.8442], ["O", 0.4163, 0.3308, 0.3112], ["Sr", 0.6245, 0.9229, 0.9517], ["O", 0.3051, 0.1045, 0.725], ["O", 0.8801, 0.2141, 0.5833], ["O", 0.3282, 0.1131, 0.1584], ["O", 0.4909, 0.8949, 0.6562], ["O", 0.4196, 0.6032, 0.7928], ["O", 0.2886, 0.1567, 0.9357], ["O", 0.2906, 0.773, 0.7905], ["O", 0.6792, 0.5253, 0.4469], ["O", 0.067, 0.8694, 0.9433], ["O", 0.2579, 0.9606, 0.0083], ["O", 0.7146, 0.6841, 0.5909], ["O", 0.0116, 0.355, 0.7039], ["O", 0.8641, 0.5453, 0.3113], ["O", 0.7451, 0.3165, 0.8562], ["O", 0.8222, 0.3841, 0.108], ["Sr", 0.4539, 0.4292, 0.6509], ["O", 0.1321, 0.4696, 0.8468], ["Sr", 0.8916, 0.8615, 0.8163], ["Sr", 0.9639, 0.3685, 0.2909], ["Sr", 0.2603, 0.3066, 0.1736], ["O", 0.8116, 0.2152, 0.2541], ["O", 0.5826, 0.0465, 0.7927], ["Sr", 0.1393, 0.524, 0.4618], ["Sr", 0.7717, 0.1539, 0.7462], ["O", 0.4651, 0.0482, 0.0036], ["O", 0.9921, 0.6978, 0.727], ["O", 0.0823, 0.8861, 0.3961], ["O", 0.6104, 0.7221, 0.4021], ["O", 0.6998, 0.3882, 0.2879], ["O", 0.181, 0.2693, 0.7942], ["O", 0.1622, 0.3485, 0.363], ["Si", 0.7409, 0.8461, 0.1526], ["Si", 0.1299, 0.9104, 0.0558], ["O", 0.152, 0.8267, 0.1551], ["O", 0.2891, 0.1823, 0.4244], ["Sr", 0.7211, 0.1673, 0.4478], ["O", 0.4015, 0.3006, 0.8021], ["Si", 0.5809, 0.6919, 0.271], ["O", 0.0635, 0.3651, 0.1136], ["Si", 0.0987, 0.497, 0.1249], ["Si", 0.3366, 0.0733, 0.0329], ["Sr", 0.9053, 0.039, 0.2316], ["Si", 0.3023, 0.2097, 0.8054], ["O", 0.0746, 0.0223, 0.1031], ["O", 0.6673, 0.0187, 0.592], ["O", 0.6577, 0.4701, 0.7227], ["O", 0.839, 0.026, 0.4136], ["Si", 0.9835, 0.302, 0.5789], ["Sr", 0.3303, 0.4668, 0.9304], ["O", 0.2198, 0.4393, 0.6417], ["Sr", 0.7664, 0.8616, 0.4871], ["Sr", 0.378, 0.9499, 0.8244], ["O", 0.6315, 0.2555, 0.1282]]}, "run_times": ["r²SCAN and HSE06 on the channel's crystal in our DFT code (8 atoms): 26 s on 16 vCPUs (Intel Xeon).", "melt, quench and vibrations of the glass with PET-MAD, 6 runs (108 atoms): 1,565 to 3,192 s each on 4 vCPUs (AMD EPYC).", "r²SCAN relaxation of the glass in our DFT code, 6 runs (108 atoms): 127 to 496 s each on 16 vCPUs (AMD EPYC, Intel Xeon).", "levels of the glass in our DFT code, once with HSE06 and twice with dielectric-dependent PBE0, 6 runs (108 atoms): 203 to 370 s each on 16 vCPUs (AMD EPYC, Intel Xeon).", "melt and quench of the insulator on the channel with PET-MAD, 10 runs (224 atoms): 616 to 2,102 s each on 16 vCPUs (AMD EPYC, Intel Xeon).", "r²SCAN relaxation of the stack in our DFT code, 10 runs (224 atoms): 123 to 232 s each on 16 vCPUs (AMD EPYC, Intel Xeon)."]}